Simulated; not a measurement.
{"formula": "HgAsCl3", "space_group": "P2_1/c", "property": "point defect", "of": {"defect": "As vacancy"}, "method": {"name": "r²SCAN+rVV10 supercell at one k-point, searched from several starting structures in PBEsol, corrected for its size, and set against HSE06's band edges", "program": "VASP 6.6.1, with our DFT code for the band edges and the permittivity, and pydefect 0.10.1 for the correction"}, "notes": ["Charges from +3 to −1 were calculated, in a supercell of 60 atoms whose images lie 9.5 Å apart. There, at one mean-value k-point, away from Γ, VASP relaxed 14 defect structures with PBEsol, and then, with r²SCAN+rVV10, the best at each charge that the defect held. A relaxation stops, often at its first step in the second functional, once it is predicted to gain under 4 meV more in the first or 8 meV in the second, and that gain is counted. One that runs out of steps may have up to 50 meV left. The size correction (after Kumagai and Oba) uses a static permittivity of 5.9 to 9.1 by axis.", "Only the nearest neighbours are listed, so longer bonds may be left out.", "The remaining notes are on the crystal's structure and ground state.", "The gap of a halide in r²SCAN+rVV10 is typically 25 to 35% too narrow, by our tests."], "caution": "Some of these results are doubtful; see the notes after them.", "structure": {"cell": {"a": 9.507, "b": 6.255, "c": 12.682, "beta": 130.83}, "sites": [["Hg", "4e", 0.2063, 0.1892, 0.2795], ["As", "4e", 0.1725, 0.5802, 0.9654], ["Cl", "4e", 0.1183, 0.7499, 0.0936], ["Cl", "4e", 0.3346, 0.6611, 0.4711], ["Cl", "4e", 0.4062, 0.1162, 0.6386]], "relaxed_in": "r²SCAN+rVV10", "starting_structure": "a calculated one from the Alexandria database"}, "values": {"stable_charges": null, "transition_levels": null, "formation_energy_with_fermi_level_at_valence_band_top_eV": null, "formation_energy_with_fermi_level_in_mid_gap_eV": null}, "ground_state": {"method": "r²SCAN+rVV10", "program": "our DFT code", "energy_above_hull_meV_per_atom": 130, "magnetic_order": "none"}, "notes_on_the_results": {"notes": ["The band edges are HSE06's, by our DFT code, 2.9 eV apart. Aligned by the mean electrostatic potential, HSE06's valence-band top lies 0.09 eV below r²SCAN+rVV10's, and its conduction-band bottom 0.26 eV above r²SCAN+rVV10's, whose gap is 2.53 eV with the supercell's settings. These values leave out spin–orbit coupling, which narrows the ground state's gap by 0.04 eV. Unless it is said below, a deep level stays put while those edges move, so its depth changes by that edge's shift.", "The defect's levels aren't settled, since at a charge of +3 the whole cell rearranged. Started from the same rearrangement, the perfect supercell gains nothing that matters in PBEsol, so the rearrangement is the defect's own, and reaches too far for this cell.", "The study goes on without counting those runs of the defect, so none of the numbers below is settled. That leaves no calculated state at a charge of +3, though one there may be stable. It may lie far lower, so any formation energy below may be far too high, and any charge beyond those that were calculated is a guess. The perfect crystal itself may gain by the distortion that one of the defect's states sets off. As the Fermi level rises through the gap, the defect's charge goes from +1 to 0, then −1. (+1/0) lies 1.04 eV above the valence-band top and 1.84 eV below the conduction-band bottom. (0/−1) lies 1.07 eV above the valence-band top and 1.81 eV below the conduction-band bottom: its hole traps itself on and around one Hg (one with 1 Cl neighbour). That comes from the closed shell's own orbital, counted from the band edge, which avoids the self-interaction that spreads such a carrier. This level moves with that edge, so HSE06's shift is no part of its depth.", "At a charge of +1, one Hg atom nearby moves 3.4 Å, and then has 2 Cl at 2.29 to 2.32 Å, while one other Hg atom moves 2.6 Å towards the site. At a charge of −1, one Hg atom nearby moves 3.3 Å towards the site, and then has 3 Cl at 2.31 to 2.77 Å. At a charge of 0 the defect has the trapped hole. 45% of its orbital is on one Hg, with 19% on one Cl and 18% on another Hg nearby. The first Hg's bond to Cl, of 3.01 Å, shortens by 0.41 Å.", "Formation energy, not settled: 0.15 eV with the Fermi level in mid-gap (−0.52 eV at the valence-band top and −1.29 eV at the conduction-band bottom), under the conditions of growth that favour the defect most, with a chemical potential, counted from the element at 0 K, of −0.04 eV for As, in equilibrium with solid AsCl₃ from the Materials Project, solid HgCl from the Materials Project and solid Hg₂AsCl₂ from the Materials Project. Where the energy is below zero, the defect would form until it had moved the Fermi level. These energies put the crystal 130 meV per atom above its competing phases of other formulas, so it is taken as level with them, which narrows the chemical potentials' range or fixes them.", "At a charge of 0 the defect can capture an electron from the conduction-band bottom, which frees 1.81 eV. Its luminescence isn't settled, since its levels aren't, so these numbers are only for information. The atoms then move, by 17.3 amu^½ Å in mass-weighted distance, and give 0.78 eV to phonons, so the emission peaks at 1.03 eV. Of that relaxation, 0.13 eV is the correction for the cell's size, mostly for the ions' polarisation beyond it. The motion and its forces are only those within the cell. By the forces that set off that motion, the phonons' mean energy is 19 meV, and so the Huang–Rhys factor is 41. That makes the band 0.29 eV wide at half its height in the cold, and 0.48 eV at 300 K. The two states' parabolas cross 0.34 eV up, which is the classical barrier to capture without light. Any error in HSE06's gap passes into these energies.", "At a charge of +3, +1 and −1 at least one starting structure didn't settle, or rearranged the whole cell, and is left out.", "These further numbers aren't settled. A state at a charge of +3 isn't counted, since the whole cell rearranged. If it is counted, then by r²SCAN+rVV10's own states, at +3, +1, 0 and −1, without the trapped one, the uncounted state at a charge of +3 misses being stable by 2.40 eV. A carrier in a wide orbital is counted from its band edge there, and moves with it from r²SCAN to HSE06. The energy of so spread a hole depends on the cell. At its one k-point, the perfect crystal's highest filled level lies 0.09 eV below the valence-band top."], "on_the_method": {"known_error": "This sort of defect wasn't checked systematically, but donors' levels deeper than 0.1 eV were 0.4 eV from measured ones on average, and anion vacancies' 0.6 eV; formation energies were 0.5 eV off for Schottky and Frenkel pairs, nearly all in halides, and a like calculation of neutral oxygen vacancies was 0.8 eV off."}}, "run_times": {"this_property": ["Our DFT code, r²SCAN single point (20 atoms, 18 k-points): 29 s on 4 vCPUs (Intel Xeon).", "Our DFT code, r²SCAN single point (20 atoms, 72 k-points): 10 s on 16 vCPUs (AMD EPYC).", "Our DFT code, r²SCAN single point with band energies, 3 runs (20 atoms): from 12 s (18 k-points, bands at 61 k-points) to 18 s (18 k-points, bands at 31 k-points) on 16 vCPUs, summing to 43 s.", "Our DFT code, HSE06 single point with band energies (20 atoms, 18 k-points, bands at 3 k-points): 2.0 min on 32 vCPUs (Intel Xeon).", "Our DFT code, r²SCAN DFPT Γ-point phonons, permittivity and Born charges with their ground state (20 atoms, 32 k-points, further k-points of its own for the field's response): 75 s on 16 vCPUs (AMD EPYC).", "pydefect, finite-size charge corrections, 26 runs: 2 to 4 s each on 4 vCPUs, summing to 71 s.", "Its runs, timed or not, include those on the perfect crystal, and any on an element, but not those behind its hull of competing phases."]}}